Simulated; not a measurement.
{"formula": "Ti2IrZn5", "space_group": "Pbam", "property": "optical response and colour of a metal", "method": {"name": "r²SCAN", "program": "dft", "known_error": "In our tests on 21 metals, its reflectance near 633 nm missed the measured one by 4 percentage points in the median, but by 19 to 28 in copper, TiN and AuAl₂, and in an earlier test by 38 in VN."}, "notes": ["The spectrum is that of independent particles, without local fields or spin–orbit coupling. The free electrons' damping isn't calculated, but taken as 0.1 eV. The transitions between bands are smeared by 0.1 eV, and their lifetimes, which would smooth peaks and dips, are left out.", "A reflectance is a flat surface's at normal incidence, and the colour is that of its mirror reflection in daylight. They and ε are means over polarisations. The film is free-standing and has that mean ε, and the sunlight is AM1.5G. The sphere is far smaller than the wavelength, and a value for a range is a mean over photon energy.", "The lowest plasmon is taken as the first energy at which ε₁ rises through zero with an ε₂ under 2, or under 5 if that zero is sharp. The strongest peak of energy loss can lie far higher. Over 8 eV ε₁ often grazes zero, so the plasmon can be many eV wide, and another zero could have counted. Its energy hasn't been tested against measurement."], "structure": {"cell": {"a": 5.64, "b": 11.326, "c": 3.628}, "sites": [["Ti", "4g", 0.2243, 0.1196, 0], ["Ir", "2b", 0, 0, 0.5], ["Zn", "2d", 0, 0.5, 0.5], ["Zn", "4g", 0.2294, 0.3723, 0], ["Zn", "4h", 0.0282, 0.7533, 0.5]], "relaxed_in": "r²SCAN", "starting_structure": "a calculated one from the Alexandria database"}, "values": {"unscreened_plasma_energy_of_free_electrons_eV": 3.71, "least_unscreened_plasma_energy_over_polarisations_eV": 2.45, "polarisation_of_plasmon_and_onset": "along c", "lowest_plasmon_eV": 14.79, "interband_onset_eV": null, "reflectance_percent": {"450 nm": 47, "550 nm": 54, "633 nm": 57, "650 nm": 57}, "permittivity_at_633_nm": {"ε1": -3.0, "ε2": 19}, "interband_ε2": {"0.5 eV": 88, "0.75 eV": 56, "1 eV": 41, "1.25 eV": 34, "1.5 eV": 28, "2 eV": 18, "3 eV": 12, "5 eV": 11}, "plasmonic_quality_−ε1/ε2_at_633_nm": 0.16, "colour_CIELAB": {"L*": 78, "a*": 1, "b*": 6, "C*": 6}, "sunlight_absorbed_by_an_opaque_piece_percent": 40, "daylight_through_a_10_nm_film_percent": 27, "width_of_hyperbolic_range_eV": 0.0, "absorption_of_a_small_sphere_in_water_um2_per_um3": {"400 to 700 nm": 17, "700 to 1350 nm": 4.6}, "mean_interband_ε2_from_800_to_2500_nm": 47}, "ground_state": {"method": "r²SCAN", "program": "dft", "energy_above_hull_meV_per_atom": 66, "magnetic_order": "none"}, "notes_on_the_results": {"notes": ["The free electrons' plasma energy is 3.71 eV (2.8 along a, 2.4 along b and 5.2 along c). The plasmon is given for light polarised along c, where the crystal conducts best. That polarisation's ε₁ first rises through zero at 3.17 eV, but with an ε₂ of 10 that is too damped to count as a plasmon. The lowest zero that is sharp, or has little loss, is the plasmon at 14.79 eV.", "Up to 8 eV, the mean ε₂ of the transitions between bands has a local peak of 15 at 4.4 eV. For light polarised along c, the ε₂ of the transitions between bands is already over 1 at 0.3 eV, the lowest energy that is looked at, so no onset is given. A clear window, in which it stays under 1 just above the plasmon, is looked for only where the plasmon lies under 5 eV.", "At 633 nm, by axis, ε is −0.82 + 18i along a, 1.8 + 21i along b and −10 + 18i along c. Depending on the polarisation, it reflects 53% along a, 53% along b and 65% along c, a contrast of 12 points.", "The absorption of a small sphere of it in water has no strong, clear peak between 0.5 and 5 eV, but rises to 48 μm² per μm³ by 5 eV. The sphere's plasmon needs ε₁ near −3.5 and a small ε₂.", "From 1.80 eV to 3.16 eV, ε₁ is negative for one polarisation and positive for another, and that is the widest of several such stretches. But to count as hyperbolic it has to be larger in size than ε₂ in both, and no such range is 0.05 eV wide. Within that stretch it comes nearest at 2.68 eV, where ε is 3.1 + 15i along a, 0.58 + 13i along b and −4.5 + 12i along c."]}, "run_times": {"this_property": ["r²SCAN single point with independent-particle optics (16 atoms, 252 k-points, 126-point k-mesh for the optics, 208 bands, k·p interpolation between the k-points): 2.0 min on 4 vCPUs (AMD EPYC)."]}}